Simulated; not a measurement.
{"formula": "Na2Tl3InBr6", "space_group": "C2/m", "property": "relaxed structure and formation energy", "method": {"name": "r²SCAN+rVV10", "program": "our DFT code"}, "notes": ["A learned potential took the relaxation's first steps, and DFT finished it. No distortion of lower symmetry was looked for, except any that an order of spins or orbitals brings, so the crystal may be unstable against one.", "The values with spin–orbit coupling rest on a further run, with no atom moved. All the others leave it out. In our tests on six compounds, our DFT code and VASP differed by 0.01 eV per atom on average in the coupling's effect on the formation energy.", "The hull is built from a list of measured and predicted phases of these elements, in the same method. Most of those were relaxed by a learned potential and then loosely by DFT, which in a few left the potential's cell as it was.", "Without spin–orbit coupling, which lowers free atoms of Tl, Pb, Bi and Po, the cohesive energy is too high.", "A label such as Tl1 counts that element's sites, in the structure's order.", "The formation energy is relative to bcc Na, hcp Tl, fcc In and solid Br₂.", "Our list of phases has no other structure of this formula, so none was compared.", "Without spin–orbit coupling, the gap in r²SCAN+rVV10 of a halide of Tl or Pb is typically about 10% too narrow.", "With spin–orbit coupling a gap in r²SCAN+rVV10 is usually too narrow, so it needn't be nearer the real one than the gap without."], "structure": {"cell": {"a": 19.611, "b": 4.432, "c": 9.134, "beta": 103.24}, "sites": [["Na", "4i", 0.3269, 0, 0.1591], ["Tl", "2a", 0, 0, 0], ["Tl", "4i", 0.3388, 0, 0.669], ["In", "2c", 0, 0, 0.5], ["Br", "4i", 0.1733, 0, 0.6124], ["Br", "4i", 0.1736, 0, 0.069], ["Br", "4i", 0.4805, 0, 0.2427]], "relaxed_in": "r²SCAN+rVV10", "before_relaxation": {"source": "a calculated one from the Alexandria database", "space_group": "C2/m", "cell": {"a": 20.048, "b": 4.575, "c": 9.278, "beta": 103.6}, "sites": [["Na", "4i", 0.3289, 0, 0.1609], ["Tl", "2a", 0, 0, 0], ["Tl", "4i", 0.3349, 0, 0.6705], ["In", "2c", 0, 0, 0.5], ["Br", "4i", 0.1707, 0, 0.6088], ["Br", "4i", 0.1743, 0, 0.0696], ["Br", "4i", 0.4842, 0, 0.2438]]}}, "values": {"formation_energy_eV_per_atom": -1.159, "energy_above_hull_meV_per_atom": 41, "cohesive_energy_eV_per_atom": 2.9, "band_gap_eV": 1.99, "gap_is_direct": false, "least_direct_gap_eV": 2.09, "density_g_per_cm3": 5.39, "volume_Å3_per_atom": 32.2, "magnetic_order": "none", "formation_energy_with_spin_orbit_eV_per_atom": -1.115, "band_gap_with_spin_orbit_eV": 1.86, "least_direct_gap_with_spin_orbit_eV": 1.96, "dimensions_of_bonding": 3, "is_polar": false, "nearest_neighbours_Å": {"Na–Br": 2.93, "Tl–Br": 3.17, "In–Br": 3.19}, "neighbours": {"Na": "6 Br (2 at 2.93, 2 at 3.04 and 2 at 3.05 Å) [NaBr₆ octahedron, angles 86 to 94°]", "Tl1": "6 Br (4 at 3.22 and 2 at 3.32 Å) [TlBr₆ octahedron, angles 81 to 99°]", "Tl2": "6 Br at 3.17 to 3.45 Å [TlBr₆ octahedron, angles 83 to 96°]", "In": "6 Br (4 at 3.19 and 2 at 3.32 Å) [InBr₆ octahedron, angles 80 to 100°]", "Br1": "2 Na at 3.05 Å, 3 Tl (1 at 3.17 and 2 at 3.36 Å) and 1 In at 3.32 Å", "Br2": "3 Na (1 at 2.93 and 2 at 3.04 Å) and 3 Tl (2 at 3.31 and 1 at 3.32 Å)", "Br3": "1 Na at 2.93 Å, 2 In at 3.19 Å and 3 Tl (2 at 3.22 and 1 at 3.45 Å)"}, "lowest_mixture_of_other_formulas": [{"formula": "TlBr", "space_group": "Pm-3m", "share_of_atoms": 0.5, "formation_energy_eV_per_atom": -0.954, "structure_is_from": "the Materials Project"}, {"formula": "NaBr", "space_group": "Fm-3m", "share_of_atoms": 0.333, "formation_energy_eV_per_atom": -1.8, "structure_is_from": "the Materials Project"}, {"formula": "InBr", "space_group": "Cmcm", "share_of_atoms": 0.167, "formation_energy_eV_per_atom": -0.741, "structure_is_from": "the Materials Project"}], "energy_above_that_mixture_meV_per_atom": 41}, "notes_on_the_results": {"notes": ["Through its 6 Br, Na shares edges with 4 Na, 6 Tl and 2 In, and corners with 6 Tl. Through its 6 Br, Tl1 shares edges with 4 Na, 6 Tl and 2 In, and corners with 2 Na and 4 In. Through its 6 Br, Tl2 shares edges with 4 Na, 6 Tl and 2 In, and corners with 5 Na and 1 In. Through its 6 Br, In shares edges with 4 Na, 6 Tl and 2 In, and corners with 6 Tl.", "No moments survive from a start with parallel spins.", "The band gap is indirect, from Γ to the zone-boundary point k = (0.5, 0.5, 0). The least direct gap lies at the zone-boundary point k = (0.5, 0.5, 0). Here k is in the reciprocal axes of the conventional cell."], "on_the_method": {"known_error": "On compounds with a large volume per atom in our tests, it missed measured formation enthalpies by 0.06 eV per atom and volumes by 1.7% on average. Its competing phases and elements may have used any of our builds. Put on one zero, their energies agreed within 0.13 meV per atom in nine of ten, but about one magnetic run in fifty ended in another state."}}, "run_times": {"relaxation_and_ground_state": ["The learned potential PET-MAD, first guess at the structure, which DFT may not use (12 atoms): 14 s on 4 vCPUs (AMD EPYC).", "Our DFT code, r²SCAN+rVV10 single point, 2 runs (12 atoms): 15 s (24 k-points, spin-polarised) and 21 s (25 k-points) on 4 vCPUs (Intel Xeon).", "Our DFT code, r²SCAN+rVV10 relaxation, 2 runs (12 atoms): 12 s (24 k-points, 7 steps) and 16 s (108 k-points, 2 steps) on 16 vCPUs (Intel Xeon).", "Our DFT code, r²SCAN+rVV10 single point with band energies, 2 runs (12 atoms, 24 k-points): 5 s (bands at 29 k-points) and 16 s (bands at 65 k-points) on 16 vCPUs (Intel Xeon).", "Our DFT code, r²SCAN+rVV10 single point with band energies (12 atoms, 24 k-points, bands at 15 k-points): 14 s on 4 vCPUs (Intel Xeon).", "Our DFT code, r²SCAN+rVV10+SOC single point with band energies, 2 runs (12 atoms, 25 k-points): 13 s (bands at 8 k-points) and 13 s (with a search for the band edges over many further k-points) on 16 vCPUs (Intel Xeon).", "Together these used 24 vCPU-minutes."]}}